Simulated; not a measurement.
{"formula": "BaSrGeSe4", "space_group": "P2_1/m", "property": "orbital make-up of the electronic states", "method": {"name": "r²SCAN+rVV10, with Löwdin's projections of the states", "program": "our DFT code", "known_error": "In our tests on 61 crystals, our DFT code and VASP agreed within 0.05 eV on a centre and 1 point on a share nine times in ten, but another choice of orbitals often changes a share by 10 to 60% of itself, and typically moves a centre by 0.1 eV, or by 0.3 for an early metal's d and 0.7 for a metal's p."}, "notes": ["Our DFT code projects the states on free atoms' orbitals, made orthogonal by Löwdin's method, and our own script averages over energy, so counts and shares are approximate.", "A shell's centre is the mean energy of the middle 80% of its filled states, over all its element's atoms, and its marks are the means around their 10% and 90% points. Its count includes its share of the bonds, so a formally empty shell has one too.", "Energies are from the valence-band top, and states are counted down to −17 eV. A shell may have gaps between its marks, so its centre is a mean and needn't be a level. Weight in a distant band can pull a mark far out, and the centre too.", "The shares of the highest filled and the lowest empty state are means over any states that are degenerate with them. Those within 0.3 eV can differ, since a flatter band nearby can outweigh that state.", "The rest of the states lies in shells that aren't named, such as most elements' outer s, or in no orbital, as between the atoms. Most metals' empty p shells aren't projected on, so their neighbours' counts and shares take in part of that weight.", "The empty d shells of Ba and Sr are projected on for the shares, and not for the counts.", "The d shells of Ba and Sr are wide enough to take in part of the neighbours' states, so their weight in the filled states can be too high.", "These states are calculated without spin–orbit coupling, which would split Ba 5p and Se 4p.", "The remaining notes are on the crystal's structure and ground state.", "The gap in r²SCAN+rVV10 is typically 20 to 30% too narrow, by our tests."], "values": {"filled_shells": {"Ba 5p": {"electrons_per_atom": 6.0, "centre_eV": -12.78, "lower_mark_eV": -13.3, "upper_mark_eV": -11.9}, "Ge 4s": {"electrons_per_atom": 1.2, "centre_eV": -9.63, "lower_mark_eV": -13.9, "upper_mark_eV": -7.2}, "Ge 4p": {"electrons_per_atom": 2.3, "centre_eV": null, "lower_mark_eV": null, "upper_mark_eV": -2.9}, "Se 4p": {"electrons_per_atom": 4.9, "centre_eV": -1.9, "lower_mark_eV": -4.4, "upper_mark_eV": -0.7}}, "shares_within_0.3_eV_of_the_valence_band_top_percent": {"Se 4p": 95, "Sr 4d": 1, "Ba 5d": 1, "Ge 4p": 1, "the rest": 2}, "shares_within_0.3_eV_of_the_conduction_band_bottom_percent": {"Se 4p": 42, "Ge 4s": 30, "Ba 5d": 11, "Sr 4d": 3, "Ge 4p": 1, "the rest": 13}, "shares_of_the_highest_filled_state_percent": {"Se 4p": 96, "Ba 5d": 1, "Ge 4p": 1, "the rest": 2}, "shares_of_the_lowest_empty_state_percent": {"Se 4p": 44, "Ge 4s": 34, "Ba 5d": 4, "Sr 4d": 3, "the rest": 15}}, "structure": {"cell": {"a": 7.034, "b": 7.031, "c": 8.797, "beta": 108.08}, "sites": [["Ba", "2e", 0.235, 0.25, 0.4325], ["Sr", "2e", 0.2676, 0.25, 0.9435], ["Ge", "2e", 0.7165, 0.25, 0.8067], ["Se", "2e", 0.903, 0.25, 0.0779], ["Se", "2e", 0.9062, 0.25, 0.6276], ["Se", "4f", 0.496, 0.5088, 0.7519]], "relaxed_in": "r²SCAN+rVV10", "starting_structure": "a calculated one from the Alexandria database"}, "ground_state": {"method": "r²SCAN+rVV10", "program": "our DFT code", "energy_above_hull_meV_per_atom": 0, "magnetic_order": "none"}, "notes_on_the_results": {"notes": ["Part of Ge 4p lies far down, among the s bands, which pull its lower mark down to −12.4 eV, and can pull its centre too, which comes out at −5.67 eV, so neither is given as a value.", "The highest energy at which Ba 5p holds most of the states is −12.50 eV, and the next band begins 0.15 eV above that."]}, "run_times": {"this_property": ["Our DFT code, r²SCAN+rVV10 single point with density of states, 2 runs (14 atoms, 48 k-points, 504-point k-mesh for the density of states): 53 s each on 16 vCPUs (AMD EPYC).", "Of these, the runs added for the analysis of the shells (methods run: r²SCAN+rVV10) used 14 vCPU-minutes.", "Of these, the runs added for the analysis of the band edges (methods run: r²SCAN+rVV10) used 14 vCPU-minutes.", "A calculation may also rest on runs that weren't added for it."]}}